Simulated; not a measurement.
{"formula": "TlTiVO6", "space_group": "P4_2nm", "property": "spin–orbit splittings at the band edges", "method": {"name": "r²SCAN with spin–orbit coupling", "program": "dft", "known_error": "In our tests on 11 semiconductors with no atom heavier than tellurium, r²SCAN's split-off energies were typically 5% under the measured ones (in Carrier and Wei, arXiv:cond-mat/0403409), while its gaps are usually too narrow, and its spin splittings have had only one test against measurement (Sakano et al., arXiv:1205.3005)."}, "notes": ["The bands, and so the gap, were made self-consistent with spin–orbit coupling, with no atom moved."], "structure": {"cell": {"a": 4.692, "c": 9.23}, "sites": [["Tl", "2a", 0, 0, 0], ["Ti", "2a", 0, 0, 0.3307], ["V", "2a", 0, 0, 0.6695], ["O", "4c", 0.2207, 0.2207, 0.1859], ["O", "4c", 0.175, 0.175, 0.5009], ["O", "4c", 0.2089, 0.2089, 0.801]], "relaxed_in": "r²SCAN", "starting_structure": "a guess, made by putting other elements into a known structure and scaling its cell"}, "values": {"r²SCAN_gap_without_the_coupling_eV": 0.9, "r²SCAN_gap_with_the_coupling_eV": 0.91, "valence_top_at": "Γ", "conduction_bottom_at": "Γ", "valence_spin_splitting_meV": 0, "valence_spin_splitting_coefficient_α_eV_Å": "under 0.05", "conduction_spin_splitting_meV": 0, "conduction_spin_splitting_coefficient_α_eV_Å": "under 0.05"}, "ground_state": {"method": "r²SCAN", "program": "dft", "energy_above_hull_meV_per_atom": 132, "magnetic_order": "none"}, "notes_on_the_results": {"notes": ["Without the coupling, neither edge is a threefold level that lies clear of the other bands, so no split-off energy is given.", "Spins at the valence edge: the band's two branches lie within 1 meV of each other. Near Γ they have no splitting that is linear in k, or one with a coefficient under 0.05 eV Å.", "Spins at the conduction edge: the band's two branches lie within 1 meV of each other. Near Γ they have no splitting that is linear in k, or one with a coefficient under 0.05 eV Å. The fit gives about 0.021, which is too small to be resolved here.", "The remaining notes are on the crystal's structure and ground state.", "At its size, the gap in r²SCAN is typically 20 to 40% too narrow, by our tests, and can be under half the real one."]}, "run_times": {"this_property": ["r²SCAN+SOC single point with band energies (18 atoms, 64 k-points, with a search for the band edges over many further k-points): 64 s on 16 vCPUs (Intel Xeon)."]}}